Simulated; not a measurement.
{"material": "amorphous SiO₂/largely crystalline HfO₂ with an oxide layer of 75% Eu and 25% U", "family": "dipole layers between amorphous silica and largely crystalline hafnia", "design": {"dopant": "Eu", "codopant": "U", "share": 25}, "added_cations_1e14_per_cm2": {"Eu": 5.44, "U": 1.81}, "method": "Learned potentials made this structure. NEP89 quenched the two films, and PET-MAD relaxed them, and then, with every mass set to 25 u, melted the middle of the stack at 5000 K, held it at 3200 K for 4.5 ps, cooled it to 1400 K in 9 ps and then to 100 K, and relaxed it. r²SCAN in VASP at 420 eV (PAW, Γ point, dipole correction) then relaxed it for up to 12 steps, towards 0.12 eV/Å. Atoms tagged 0 stayed where the potentials put them, and those tagged 2 moved as one body. A threshold shift is the vacuum step of a blank, which is the same stack with a layer of HfO₂, less this stack's. The learned potential is poor for open 4f shells, so it melted Y in place of Eu, and only the DFT relaxation tells the two apart. There Eu is trivalent, with its 4f electrons held in the core, so their levels are left out of the gap. Our DFT code has no PAW file of Eu, Gd or Yb with 4f in the core, so VASP calculated these cells. The undoped ones are our DFT code's.", "check_against_measurements": "This method missed its check: for six elements, differences between mean shifts were 0.32 V off, where 0.25 was allowed and predicting no change gives 0.44. That supports a large change's direction, and not its size. The other quantities are unchecked. No measured shift was compared for Eu. No measured shift was compared for U.", "limits": "There is no silicon channel, gate metal or fixed charge, and the layer was put at the interface by hand. The potentials have no explicit long-range electrostatics. PET-MAD's energies favour large dipoles more than r²SCAN's do, so it probably exaggerates differences between layers. The slab's free faces can set its gap. The melt's height is fixed by an assumed volume for each oxide, which the added thickness mostly repeats.", "note": "This is one small glass. Its step scatters from glass to glass by 0.6 to 1.2 V, depending on the layer, so only the mean of many is a prediction. A state's shares are of its weight inside VASP's PAW spheres, and another division would give other shares.", "zero_of_the_shifts": "The blank only adds HfO₂ to HfO₂, which should shift nothing, yet its vacuum step lies 0.26 ± 0.05 V from that of the stack with no layer, for an unknown cause. So the zero of these shifts is unsure by about that much, and those from the blank were mostly more negative than the measured ones.", "threshold_shift_of_all_cells_V": {"mean": -0.337, "standard_error": 0.071, "cells": 123, "mean_from_the_stack_with_no_layer": -0.099}, "r2SCAN": {"vacuum_step_hafnia_less_silica_eV": -0.51, "slab_gap_eV": 1.513, "highest_filled_state_shares": {"O": 0.95, "Si": 0.0, "Hf": 0.05, "Eu": 0.01, "U": 0.0}, "lowest_empty_state_shares": {"O": 0.02, "Si": 0.0, "Hf": 0.0, "Eu": 0.0, "U": 0.98}, "threshold_shift_V": -1.319, "largest_force_left_eV_per_angstrom": 0.582, "dopants": {"Eu": {"effective_coordination_number": 5.91, "oxygen_bond_angstrom": 2.33, "share_of_its_oxygens_on_Si": 0.22, "share_of_its_oxygens_on_Hf": 0.63}, "U": {"effective_coordination_number": 4.56, "oxygen_bond_angstrom": 2.035, "share_of_its_oxygens_on_Si": 0.33, "share_of_its_oxygens_on_Hf": 0.22}}, "Si_O_Si_bridges": 44, "oxygens_on_one_Si": 8, "O_O_bonds": 0}, "structure_from_the_learned_potentials": {"cell_angstrom": [10.5, 10.5, 29.0], "elements": "O O Si O O Si O O O O Si Si O Si O O Si Si Si O Si O O O Si Si O O O O Si Si O O O O Si O O O O O Si O Si Si O Si O O O O Si O O O O O O O O Si O Si Si Si O O Si O O O O O Hf O O O O O O Hf Hf Hf Hf O Hf Hf O O O O O O O Hf O Hf O O O O O O Hf O Hf Hf O O Hf O Hf O O O O O Hf Hf Hf O O Hf O O O Hf O O O Hf Hf O O Hf O O O O Hf Hf O O O O Eu O Eu U O O O O Eu Eu O Eu Eu O O O O O O U O", "tags": "10011100110111100111001010010100011010000001010000110001011001111111010121122121211112211111222221211221122211222122111111112222111221221211222211111111111111111111111", "positions_angstrom": [[10.386, 7.964, 13.812], [4.109, 6.675, 7.168], [1.584, 4.051, 7.692], [10.422, 9.371, 9.584], [4.278, 3.977, 10.214], [2.867, 3.164, 10.25], [2.352, 7.379, 5.415], [8.678, 5.124, 7.309], [5.684, 1.747, 9.651], [8.924, 3.475, 9.464], [1.629, 8.667, 6.136], [5.723, 6.931, 12.515], [4.776, 6.561, 13.724], [1.152, 8.4, 9.286], [6.264, 0.228, 11.714], [1.655, 8.47, 7.762], [7.398, 9.168, 8.225], [2.42, 6.998, 10.642], [9.23, 9.995, 10.483], [3.771, 6.45, 9.926], [3.836, 0.393, 5.993], [2.869, 3.189, 7.224], [7.154, 2.026, 14.598], [0.127, 3.354, 7.527], [3.588, 1.695, 12.602], [7.943, 5.652, 5.945], [7.91, 9.407, 5.125], [9.29, 9.53, 12.017], [6.96, 10.434, 7.304], [2.358, 8.637, 10.389], [5.672, 6.67, 7.588], [6.789, 10.482, 5.684], [5.194, 10.15, 5.443], [3.093, 1.672, 9.681], [2.591, 8.144, 14.921], [5.534, 3.272, 6.35], [9.847, 9.535, 13.575], [0.074, 8.82, 5.648], [6.182, 8.06, 8.284], [6.534, 6.389, 6.257], [7.602, 4.289, 5.072], [2.514, 9.981, 5.742], [3.943, 3.288, 5.994], [4.638, 9.929, 9.795], [9.007, 8.393, 5.85], [4.926, 9.817, 11.39], [3.984, 0.674, 7.599], [2.973, 6.073, 6.162], [8.116, 2.613, 6.975], [3.692, 1.853, 5.24], [9.771, 2.961, 12.232], [1.798, 4.0, 9.361], [9.042, 3.619, 7.823], [3.614, 4.779, 5.34], [7.008, 1.477, 5.039], [5.894, 5.825, 11.297], [8.846, 6.849, 5.298], [2.472, 2.728, 11.826], [6.892, 7.985, 15.927], [8.65, 8.45, 7.449], [5.913, 5.393, 8.556], [4.382, 0.874, 9.123], [9.343, 1.102, 10.376], [8.983, 2.6, 10.854], [6.118, 1.783, 11.237], [5.009, 5.4, 9.994], [7.227, 7.181, 13.166], [7.438, 2.677, 11.463], [7.038, 2.917, 5.809], [7.857, 9.548, 9.715], [1.665, 5.462, 6.914], [5.013, 2.406, 12.265], [0.391, 5.994, 23.954], [6.603, 0.878, 17.909], [2.335, 4.246, 19.87], [8.031, 7.735, 21.946], [5.311, 0.74, 22.141], [9.212, 5.224, 13.709], [8.076, 2.483, 23.9], [3.89, 9.455, 20.293], [0.386, 2.494, 23.959], [1.602, 6.828, 13.999], [2.532, 7.764, 19.778], [10.362, 6.089, 18.4], [4.955, 5.929, 18.477], [0.384, 9.496, 23.961], [6.784, 4.234, 23.527], [7.938, 7.916, 19.873], [1.151, 7.773, 18.223], [3.975, 0.796, 18.386], [9.298, 9.574, 20.298], [6.383, 7.28, 18.852], [8.031, 4.232, 21.942], [8.076, 9.48, 23.906], [5.31, 4.239, 22.137], [1.533, 7.745, 23.532], [0.061, 0.742, 22.143], [2.549, 0.752, 19.801], [2.781, 7.751, 21.945], [1.41, 2.489, 19.584], [5.177, 8.32, 11.845], [8.031, 0.731, 21.947], [5.31, 7.743, 22.139], [6.709, 2.387, 19.961], [5.176, 2.522, 18.569], [0.059, 7.744, 22.145], [4.195, 2.49, 22.426], [6.782, 7.735, 23.53], [9.607, 6.452, 16.25], [0.333, 0.276, 13.82], [1.531, 0.744, 23.535], [8.081, 5.979, 23.9], [9.447, 2.489, 22.429], [9.183, 7.909, 18.336], [5.634, 2.488, 23.954], [2.827, 9.496, 23.905], [4.334, 5.716, 16.572], [9.202, 2.444, 20.281], [8.012, 4.052, 19.792], [0.069, 9.501, 18.617], [2.895, 4.194, 16.456], [1.46, 0.365, 17.892], [1.235, 5.975, 20.018], [7.945, 0.793, 19.678], [2.782, 4.242, 21.941], [2.832, 5.994, 23.896], [2.829, 2.498, 23.903], [9.449, 5.988, 22.428], [1.402, 9.527, 20.123], [1.97, 5.08, 14.875], [3.878, 6.03, 20.253], [9.445, 9.491, 22.432], [6.78, 0.734, 23.532], [6.821, 9.623, 19.971], [5.638, 5.988, 23.951], [4.199, 5.991, 22.423], [8.942, 5.996, 20.183], [0.061, 4.239, 22.143], [1.366, 4.659, 17.808], [9.281, 0.601, 18.092], [1.536, 4.242, 23.53], [4.194, 9.492, 22.43], [5.634, 9.488, 23.958], [2.782, 0.748, 21.948], [3.713, 0.139, 12.125], [3.75, 4.147, 18.478], [3.162, 0.831, 16.236], [1.656, 2.516, 16.122], [0.86, 2.367, 13.902], [8.317, 6.977, 14.905], [9.29, 4.267, 18.258], [4.965, 9.89, 16.108], [4.358, 2.662, 16.581], [9.643, 2.87, 15.239], [0.094, 2.481, 17.685], [5.241, 9.449, 18.532], [3.852, 7.75, 18.195], [7.034, 0.096, 15.835], [4.557, 7.656, 15.569], [2.229, 6.53, 12.149], [6.34, 4.432, 18.645], [7.256, 5.048, 15.198], [8.602, 9.515, 14.641], [1.052, 6.8, 9.704], [3.035, 1.692, 14.088], [8.148, 3.618, 14.084], [3.932, 2.454, 20.312]]}, "structure_after_r2SCAN": {"cell_angstrom": [10.5, 10.5, 29.0], "elements": "O O Si O O Si O O O O Si Si O Si O O Si Si Si O Si O O O Si Si O O O O Si Si O O O O Si O O O O O Si O Si Si O Si O O O O Si O O O O O O O O Si O Si Si Si O O Si O O O O O Hf O O O O O O Hf Hf Hf Hf O Hf Hf O O O O O O O Hf O Hf O O O O O O Hf O Hf Hf O O Hf O Hf O O O O O Hf Hf Hf O O Hf O O O Hf O O O Hf Hf O O Hf O O O O Hf Hf O O O O Eu O Eu U O O O O Eu Eu O Eu Eu O O O O O O U O", "tags": "10011100110111100111001010010100011010000001010000110001011001111111010121122121211112211111222221211221122211222122111111112222111221221211222211111111111111111111111", "positions_angstrom": [[10.126, 7.936, 13.52], [4.109, 6.675, 7.168], [1.584, 4.051, 7.692], [10.437, 9.337, 9.602], [4.328, 3.902, 10.129], [2.89, 3.149, 10.184], [2.352, 7.379, 5.415], [8.678, 5.124, 7.309], [5.702, 1.646, 9.603], [8.868, 3.563, 9.437], [1.629, 8.667, 6.136], [5.801, 6.876, 12.375], [4.89, 6.256, 13.504], [1.142, 8.34, 9.28], [6.218, 0.147, 11.703], [1.655, 8.47, 7.762], [7.398, 9.168, 8.225], [2.284, 6.845, 10.677], [9.249, 10.065, 10.409], [3.693, 6.327, 10.035], [3.836, 0.393, 5.993], [2.869, 3.189, 7.224], [7.033, 2.198, 14.4], [0.127, 3.354, 7.527], [3.568, 1.693, 12.509], [7.943, 5.652, 5.945], [7.91, 9.407, 5.125], [9.257, 9.862, 12.002], [6.96, 10.434, 7.304], [2.304, 8.5, 10.445], [5.672, 6.67, 7.588], [6.789, 10.482, 5.684], [5.194, 10.15, 5.443], [3.097, 1.64, 9.658], [2.169, 7.636, 14.76], [5.534, 3.272, 6.35], [9.832, 9.582, 13.525], [0.074, 8.82, 5.648], [6.182, 8.06, 8.284], [6.534, 6.389, 6.257], [7.602, 4.289, 5.072], [2.514, 9.981, 5.742], [3.943, 3.288, 5.994], [4.574, 9.86, 9.78], [9.007, 8.393, 5.85], [4.863, 9.75, 11.374], [3.984, 0.674, 7.599], [2.973, 6.073, 6.162], [8.116, 2.613, 6.975], [3.692, 1.853, 5.24], [9.735, 2.981, 12.081], [1.807, 4.004, 9.345], [9.042, 3.619, 7.823], [3.614, 4.779, 5.34], [7.008, 1.477, 5.039], [6.014, 5.822, 11.138], [8.846, 6.849, 5.298], [2.468, 2.732, 11.736], [6.745, 8.02, 15.663], [8.65, 8.45, 7.449], [5.913, 5.393, 8.556], [4.37, 0.815, 9.114], [9.373, 1.159, 10.124], [8.955, 2.594, 10.732], [6.11, 1.692, 11.187], [5.0, 5.359, 9.963], [7.282, 7.266, 12.966], [7.43, 2.578, 11.381], [7.038, 2.917, 5.809], [7.863, 9.564, 9.705], [1.665, 5.462, 6.914], [5.007, 2.361, 12.176], [-0.136, 5.787, 23.52], [6.094, 0.76, 17.634], [1.86, 4.07, 19.47], [7.504, 7.528, 21.511], [4.784, 0.533, 21.706], [9.179, 5.264, 13.436], [7.549, 2.276, 23.466], [3.373, 9.236, 19.888], [-0.141, 2.287, 23.525], [1.01, 6.43, 13.916], [2.05, 7.579, 19.383], [10.008, 5.879, 17.943], [4.508, 5.709, 18.134], [-0.143, 9.29, 23.526], [6.256, 4.028, 23.093], [7.507, 7.671, 19.423], [0.704, 7.613, 17.844], [3.461, 0.592, 18.022], [8.823, 9.327, 19.845], [5.947, 7.056, 18.408], [7.504, 4.025, 21.508], [7.549, 9.273, 23.471], [4.784, 4.033, 21.703], [1.006, 7.538, 23.097], [-0.466, 0.535, 21.709], [2.03, 0.54, 19.413], [2.254, 7.544, 21.51], [0.956, 2.307, 19.223], [5.075, 8.262, 11.864], [7.504, 0.524, 21.513], [4.784, 7.536, 21.705], [6.257, 2.203, 19.637], [4.711, 2.31, 18.272], [-0.468, 7.537, 21.71], [3.668, 2.283, 21.992], [6.255, 7.528, 23.096], [9.929, 6.379, 15.728], [0.487, 0.141, 13.934], [1.004, 0.538, 23.1], [7.554, 5.772, 23.466], [8.92, 2.282, 21.994], [8.701, 7.644, 17.802], [5.108, 2.281, 23.52], [2.3, 9.289, 23.47], [4.003, 5.443, 16.214], [8.743, 2.232, 19.794], [7.564, 3.87, 19.378], [-0.432, 9.278, 18.19], [2.621, 3.898, 16.144], [0.925, 0.16, 17.543], [0.752, 5.79, 19.606], [7.454, 0.592, 19.295], [2.255, 4.036, 21.507], [2.305, 5.788, 23.461], [2.302, 2.291, 23.469], [8.922, 5.782, 21.994], [0.898, 9.323, 19.714], [1.64, 4.585, 14.467], [3.38, 5.824, 19.86], [8.918, 9.284, 21.997], [6.253, 0.528, 23.097], [6.396, 9.387, 19.571], [5.111, 5.781, 23.517], [3.672, 5.784, 21.988], [8.466, 5.802, 19.788], [-0.466, 4.032, 21.709], [0.99, 4.485, 17.424], [8.683, 0.313, 17.589], [1.009, 4.035, 23.095], [3.667, 9.285, 21.996], [5.106, 9.281, 23.524], [2.255, 0.542, 21.514], [3.672, 0.111, 12.102], [3.326, 3.937, 18.135], [2.693, 0.48, 15.874], [1.351, 2.291, 15.916], [0.809, 2.481, 13.689], [8.264, 7.138, 14.808], [8.83, 4.148, 17.831], [4.657, 9.703, 15.739], [4.043, 2.426, 16.289], [9.43, 2.925, 14.994], [-0.373, 2.272, 17.346], [4.784, 9.231, 18.146], [3.379, 7.486, 17.798], [6.78, 0.105, 15.622], [4.26, 7.422, 15.222], [1.897, 6.324, 12.124], [5.882, 4.221, 18.308], [7.316, 5.233, 15.09], [8.584, 9.536, 14.604], [0.991, 6.73, 9.617], [2.985, 1.756, 13.967], [8.034, 3.743, 13.857], [3.438, 2.237, 19.926]]}, "run_times": ["melt and quench of 2 cells with the learned potential PET-MAD, 64 runs (167 atoms): 3,577 to 6,317 s each on 4 vCPUs (AMD EPYC, Intel Xeon).", "r²SCAN relaxation in VASP, 128 runs (167 atoms): 1,064 to 16,756 s each on 16 vCPUs (AMD EPYC, Intel Xeon).", "HSE06 single point in VASP, 4 runs (167 atoms): 1,799 to 2,546 s each on 16 vCPUs (AMD EPYC)."]}